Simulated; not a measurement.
{"formula": "La3Rh4Ga4", "space_group": "C2/m", "property": "optical response and colour of a metal", "method": {"name": "r²SCAN", "program": "dft", "known_error": "In our tests on 21 metals, its reflectance near 633 nm missed the measured one by 4 percentage points in the median, but by 19 to 28 in copper, TiN and AuAl₂, and in an earlier test by 38 in VN."}, "notes": ["The spectrum is that of independent particles, without local fields or spin–orbit coupling. The free electrons' damping isn't calculated, but taken as 0.1 eV. The transitions between bands are smeared by 0.1 eV, and their lifetimes, which would smooth peaks and dips, are left out.", "A reflectance is a flat surface's at normal incidence, and the colour is that of its mirror reflection in daylight. They and ε are means over polarisations. The film is free-standing and has that mean ε, and the sunlight is AM1.5G. The sphere is far smaller than the wavelength, and a value for a range is a mean over photon energy. The dip is the lowest clear local minimum from 390 to 750 nm, and its place is only rough.", "r²SCAN misplaces the f levels of La, so the transitions from or to them are unreliable.", "The lowest plasmon is taken as the first energy at which ε₁ rises through zero with an ε₂ under 2, or under 5 if that zero is sharp. The strongest peak of energy loss can lie far higher. Over 8 eV ε₁ often grazes zero, so the plasmon can be many eV wide, and another zero could have counted. Its energy hasn't been tested against measurement."], "structure": {"cell": {"a": 25.068, "b": 4.235, "c": 4.385, "beta": 99.31}, "sites": [["La", "2a", 0, 0, 0], ["La", "4i", 0.1514, 0, 0.6604], ["Rh", "4i", 0.2508, 0, 0.2507], ["Rh", "4i", 0.4017, 0, 0.9086], ["Ga", "4i", 0.2997, 0, 0.7958], ["Ga", "4i", 0.448, 0, 0.4515]], "relaxed_in": "r²SCAN", "starting_structure": "a calculated one from the Alexandria database"}, "values": {"unscreened_plasma_energy_of_free_electrons_eV": 2.98, "least_unscreened_plasma_energy_over_polarisations_eV": 2.91, "polarisation_of_plasmon_and_onset": "none, as they are those of the mean ε", "lowest_plasmon_eV": 12.64, "interband_onset_eV": null, "reflectance_percent": {"450 nm": 51, "550 nm": 50, "633 nm": 53, "650 nm": 54}, "permittivity_at_633_nm": {"ε1": -2.4, "ε2": 16}, "dip_in_reflectance": {"wavelength_nm": 520, "reflectance_percent": 49}, "interband_ε2": {"0.5 eV": 79, "0.75 eV": 61, "1 eV": 36, "1.25 eV": 30, "1.5 eV": 23, "2 eV": 16, "3 eV": 14, "5 eV": 5.7}, "plasmonic_quality_−ε1/ε2_at_633_nm": 0.15, "colour_CIELAB": {"L*": 76, "a*": 3, "b*": 0, "C*": 3}, "sunlight_absorbed_by_an_opaque_piece_percent": 41, "daylight_through_a_10_nm_film_percent": 29, "width_of_hyperbolic_range_eV": 0.0, "absorption_of_a_small_sphere_in_water_um2_per_um3": {"400 to 700 nm": 17, "700 to 1350 nm": 5.4}, "mean_interband_ε2_from_800_to_2500_nm": 43}, "ground_state": {"method": "r²SCAN", "program": "dft", "energy_above_hull_meV_per_atom": 45, "magnetic_order": "none"}, "notes_on_the_results": {"notes": ["The free electrons' plasma energy is 2.98 eV (3.0 along b, 3.0 at 21° from c and 2.9 at 12° from a). With the transitions between bands, the lowest plasmon lies at 12.64 eV, where the mean ε₁ rises through zero and ε₂, with the free electrons' part, is 1.2.", "The mean ε₂ of the transitions between bands is already over 1 at 0.3 eV, the lowest energy that is looked at, so no onset is given. A clear window, in which it stays under 1 just above the plasmon, is looked for only where the plasmon lies under 5 eV.", "At 633 nm, depending on the polarisation, the reflectance runs from 51 to 58%, a contrast of 7 points.", "The absorption of a small sphere of it in water has no strong, clear peak between 0.5 and 5 eV, but rises to 82 μm² per μm³ by 5 eV. The sphere's plasmon needs ε₁ near −3.5 and a small ε₂.", "From 6.03 eV to 6.86 eV, ε₁ is negative for one polarisation and positive for another, and that is the widest of several such stretches. But to count as hyperbolic it has to be larger in size than ε₂ in both, and no such range is 0.05 eV wide. Within that stretch it comes nearest at 6.64 eV, where ε is −1.5 + 3.9i perpendicular to the bc plane and 0.88 + 4.6i along b."]}, "run_times": {"this_property": ["r²SCAN single point with independent-particle optics (11 atoms, 280 k-points, 200 bands, k·p interpolation between the k-points): 1.8 min on 16 vCPUs (Intel Xeon)."]}}